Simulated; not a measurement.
{"formula": "NiIr2Se4", "space_group": "Fd-3m", "property": "band gap", "method": {"name": "HSE06, without phonons or spin–orbit coupling", "program": "dft", "known_error": "In our tests HSE06 closed several narrow gaps, of up to 0.3 eV, and an optical one of 0.75 eV. A zero can also be false where the real crystal has a lower symmetry."}, "notes": ["The calculation keeps the crystal's symmetry, so it could miss a gap that needs orbitals or charges to order, or atoms to pair."], "structure": {"origin_choice": 2, "cell": {"a": 10.207}, "sites": [["Ni", "8a", 0.125, 0.125, 0.125], ["Ir", "16d", 0.5, 0.5, 0.5], ["Se", "32e", 0.2561, 0.2561, 0.2561]], "relaxed_in": "r²SCAN", "starting_structure": "a guess, made by putting other elements into a structure that a learned potential had relaxed, and scaling its cell"}, "values": {"band_gap_eV": 0.0, "band_gap_with_spin_orbit_eV": null}, "ground_state": {"method": "r²SCAN", "program": "dft", "energy_above_hull_meV_per_atom": 26, "band_gap_eV": 0.0, "band_gap_with_spin_orbit_eV": 0.0, "magnetic_order": "none"}, "notes_on_the_results": {"notes": ["HSE06 with spin–orbit coupling wasn't run, since so plain a metal would have no gap with it either."]}, "run_times": {"this_property": ["HSE06 single point with band energies (14 atoms, 4×4×4 k-mesh, bands at 4 k-points): 31 s on 16 vCPUs (AMD EPYC).", "HSE06 single point (14 atoms, 4×4×4 k-mesh): 41 s on 16 vCPUs (Intel Xeon).", "Together these used 19 vCPU-minutes."]}}